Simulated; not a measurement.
{"formula": "AgZr6N4", "space_group": "Cmcm", "property": "optical response and colour of a metal", "method": {"name": "r²SCAN", "program": "dft", "known_error": "In our tests on 21 metals, its reflectance near 633 nm missed the measured one by 4 percentage points in the median, but by 19 to 28 in copper, TiN and AuAl₂, and in an earlier test by 38 in VN."}, "notes": ["The spectrum is that of independent particles, without local fields or spin–orbit coupling. The free electrons' damping isn't calculated, but taken as 0.1 eV. The transitions between bands are smeared by 0.1 eV, and their lifetimes, which would smooth peaks and dips, are left out.", "A reflectance is a flat surface's at normal incidence, and the colour is that of its mirror reflection in daylight. They and ε are means over polarisations. The film is free-standing and has that mean ε, and the sunlight is AM1.5G. The sphere is far smaller than the wavelength, and a value for a range is a mean over photon energy.", "The lowest plasmon is taken as the first energy at which ε₁ rises through zero with an ε₂ under 2, or under 5 if that zero is sharp. The strongest peak of energy loss can lie far higher. Over 8 eV ε₁ often grazes zero, so the plasmon can be many eV wide, and another zero could have counted. Its energy hasn't been tested against measurement."], "structure": {"cell": {"a": 3.322, "b": 11.137, "c": 17.348}, "sites": [["Ag", "4c", 0, 0.1571, 0.25], ["Zr", "4a", 0, 0, 0], ["Zr", "4c", 0, 0.8555, 0.25], ["Zr", "8f", 0, 0.2776, 0.0785], ["Zr", "8f", 0, 0.4651, 0.6466], ["N", "8f", 0, 0.0947, 0.6201], ["N", "8f", 0, 0.3608, 0.5387]], "relaxed_in": "r²SCAN", "starting_structure": "a calculated one from the Alexandria database"}, "values": {"unscreened_plasma_energy_of_free_electrons_eV": 2.89, "least_unscreened_plasma_energy_over_polarisations_eV": 2.54, "polarisation_of_plasmon_and_onset": "along a", "lowest_plasmon_eV": 15.32, "interband_onset_eV": null, "reflectance_percent": {"450 nm": 48, "550 nm": 54, "633 nm": 58, "650 nm": 58}, "permittivity_at_633_nm": {"ε1": -4.0, "ε2": 18}, "interband_ε2": {"0.5 eV": 85, "0.75 eV": 45, "1 eV": 34, "1.25 eV": 27, "1.5 eV": 26, "2 eV": 18, "3 eV": 9.8, "5 eV": 6.2}, "plasmonic_quality_−ε1/ε2_at_633_nm": 0.22, "colour_CIELAB": {"L*": 79, "a*": 0, "b*": 6, "C*": 6}, "sunlight_absorbed_by_an_opaque_piece_percent": 42, "daylight_through_a_10_nm_film_percent": 28, "width_of_hyperbolic_range_eV": 0.0, "absorption_of_a_small_sphere_in_water_um2_per_um3": {"400 to 700 nm": 21, "700 to 1350 nm": 5.1}, "mean_interband_ε2_from_800_to_2500_nm": 39}, "ground_state": {"method": "r²SCAN", "program": "dft", "energy_above_hull_meV_per_atom": 37, "magnetic_order": "none"}, "notes_on_the_results": {"notes": ["The free electrons' plasma energy is 2.89 eV (3.2 along a, 2.9 along b and 2.5 along c). The plasmon is given for light polarised along a, where the crystal conducts best. That polarisation's ε₁ first rises through zero at 3.56 eV, but with an ε₂ of 5.5 that is too damped to count as a plasmon. The lowest zero that is sharp, or has little loss, is the plasmon at 15.32 eV.", "For light polarised along a, the ε₂ of the transitions between bands is already over 1 at 0.3 eV, the lowest energy that is looked at, so no onset is given. A clear window, in which it stays under 1 just above the plasmon, is looked for only where the plasmon lies under 5 eV.", "At 633 nm, depending on the polarisation, it reflects 58% along a, 60% along b and 55% along c, a contrast of 5 points.", "The absorption of a small sphere of it in water has no strong, clear peak between 0.5 and 5 eV, but rises to 45 μm² per μm³ by 5 eV. The sphere's plasmon needs ε₁ near −3.5 and a small ε₂.", "From 0.88 eV to 1.70 eV, ε₁ is negative for one polarisation and positive for another, and that is the widest of several such stretches. But to count as hyperbolic it has to be larger in size than ε₂ in both, and no such range is 0.05 eV wide. Within that stretch it comes nearest at 1.28 eV, where ε is −13 + 27i along a, −1.6 + 26i along b and 8.8 + 27i along c."]}, "run_times": {"this_property": ["r²SCAN single point with independent-particle optics (22 atoms, 216 k-points, 108-point k-mesh for the optics, 270 bands, k·p interpolation between the k-points): 1.9 min on 16 vCPUs (Intel Xeon)."]}}